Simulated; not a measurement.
{"formula": "TiFe6Ga", "space_group": "Cmmm", "property": "magnetic ground state among collinear orders", "method": {"name": "r²SCAN", "program": "dft", "known_error": "On metals of V to Ni other than oxides and halides in our tests, it told rightly whether a magnet has a net moment or is an antiferromagnet in 82 of 96, made strong magnets' net moments 14% too large on average, and gave moments to 13 of 22 that have no magnetic order. Its competing phases and elements may have used any of our builds. Put on one zero, their energies agreed within 0.13 meV per atom in nine of ten, but about one magnetic run in fifty ended in another state."}, "notes": ["The moments are spins alone, and a site's is that within a sphere whose radius is about 0.4 of its atom's shortest bond.", "A label such as Fe1 counts that element's sites, in the structure's order.", "Moments that are too large can reverse the polarisation's sign, as they do in iron.", "r²SCAN puts the magnetic metals Cr, Fe and Co too low in energy beside many of their compounds, so one that has been made can seem unstable, most of all where that element is among its competing phases.", "In our tests r²SCAN made most magnetic metals' net moments too large, a few by over half. A weak moment can be several times too large, and even a large one may not be real."], "caution": "Some of these results are doubtful; see the notes after them.", "values": {"magnetic_order": "ferrimagnetic", "kind_of_order_is_decided_in_this_method": true, "net_moment_μB_per_formula_unit": 13.42, "magnetisation_T": 1.58, "site_moments_μB": {"Ti": -1.05, "Fe1": 2.55, "Fe2": 2.6, "Fe3": 2.74, "Ga": -0.1}, "spin_polarisation_at_fermi_level_percent": -7, "list_of_orders": [{"order": "the ground state's order (spins opposed in none of the Fe2–Fe3 pairs at 2.50 Å, all of the Fe2–Ti pairs at 2.52 Å, all of the Fe1–Ti pairs at 2.52 Å and none of the Fe1–Fe3 pairs at 2.53 Å)", "energy_meV_per_magnetic_atom": 0}, {"order": "spins opposed in none of the Fe2–Fe3 pairs at 2.50 Å, half of the Fe2–Ti pairs at 2.52 Å, all of the Fe1–Ti pairs at 2.52 Å and half of the Fe1–Fe3 pairs at 2.53 Å (0.5 μB on Ti)", "energy_meV_per_magnetic_atom": 161}, {"order": "spins opposed in none of the Fe2–Fe3 pairs at 2.50 Å, all of the Fe2–Ti pairs at 2.52 Å, half of the Fe1–Ti pairs at 2.52 Å and half of the Fe1–Fe3 pairs at 2.53 Å (0.7 μB on Ti)", "energy_meV_per_magnetic_atom": 186}, {"order": "spins opposed in all of the Fe2–Fe3 pairs at 2.50 Å and half of the Fe1–Fe3 pairs at 2.53 Å (no moment on Ti)", "energy_meV_per_magnetic_atom": 227}]}, "structure": {"cell": {"a": 5.908, "b": 8.187, "c": 4.1}, "sites": [["Ti", "2a", 0, 0, 0], ["Fe", "4e", 0.25, 0.25, 0], ["Fe", "4h", 0.2478, 0, 0.5], ["Fe", "4j", 0, 0.2543, 0.5], ["Ga", "2b", 0.5, 0, 0]], "relaxed_in": "r²SCAN", "starting_structure": "a calculated one from the Alexandria database"}, "ground_state": {"method": "r²SCAN", "program": "dft", "energy_above_hull_meV_per_atom": 33}, "notes_on_the_results": {"notes": ["By their coarse meshes of k-points, the list's energies can be several meV off.", "The polarisation is averaged over about 0.1 eV, and is negative since it favours the minority spin.", "This is the lowest state found from 42 collinear starts. The list's distances and energies, per Fe, are from rougher runs with fewer k-points, on the structure relaxed from parallel spins. Some spins of a parallel start turned over by themselves, so there is no relaxed parallel state to compare with. The list leaves out further states, from +205 up."]}}